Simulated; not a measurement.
{"formula": "CuAlSnSe4", "space_group": "I-4", "property": "point defect", "of": {"defect": "interstitial H"}, "method": {"name": "r²SCAN+rVV10 supercell at one k-point, searched from several starting structures in PBEsol, corrected for its size, and set against HSE06's band edges", "program": "VASP 6.6.1, with our DFT code for the band edges and the permittivity, and pydefect 0.10.1 for the correction", "known_error": "Hydrogen's levels were 0.07 eV from measured ones on average in eight semiconductors; formation energies were 0.5 eV off for Schottky and Frenkel pairs, nearly all in halides, and a like calculation of neutral oxygen vacancies was 0.8 eV off."}, "notes": ["Charges from +1 to −1 were calculated, in a supercell of 56 atoms whose images lie 11.1 Å apart. There, at one mean-value k-point, away from Γ, VASP relaxed eleven defect structures with PBEsol, and then, with r²SCAN+rVV10, the best at each charge that the defect held. A relaxation stops, often at its first step in the second functional, once it is predicted to gain under 4 meV more in the first or 8 meV in the second, and that gain is counted. One that runs out of steps may have up to 50 meV left. The size correction (after Kumagai and Oba) uses a static permittivity of 10.0 to 11.6 by axis.", "H₂ is taken as no richer than at 1000 K and 1 bar, and all else is at 0 K.", "Only its likeliest places were calculated, so a lower one may have been missed. Only the nearest neighbours are listed, so longer bonds may be left out.", "The remaining notes are on the crystal's structure and ground state.", "r²SCAN+rVV10 puts Cu's and Ag's filled d levels too high, so such a compound's gap is typically 0.6 to 1.1 eV too narrow, and can close."], "values": {"host_band_gap_eV": 1.59, "stable_charges": [1, -1], "further_charges_may_be_stable": true, "transition_levels": [{"charges": "+1/-1", "above_valence_band_eV": 1.19, "below_conduction_band_eV": 0.4}], "formation_energy_with_fermi_level_at_valence_band_top_eV": {"+1": 0.66, "0": 1.94, "-1": 3.04}, "formation_energy_with_fermi_level_in_mid_gap_eV": 1.46, "growth_for_these_energies": {"favours_the_defect": "most", "chemical_potentials_from_elements_at_0_K_eV": {"H": -0.71}, "in_equilibrium_with": ["H₂ gas at 1000 K and 1 bar"]}}, "structure": {"cell": {"a": 5.561, "c": 11.12}, "sites": [["Cu", "2a", 0, 0, 0], ["Al", "2b", 0, 0, 0.5], ["Sn", "2c", 0, 0.5, 0.25], ["Se", "8g", 0.2257, 0.2719, 0.6244]], "relaxed_in": "r²SCAN+rVV10", "starting_structure": "a calculated one from the Materials Project"}, "ground_state": {"method": "r²SCAN+rVV10", "program": "our DFT code", "energy_above_hull_meV_per_atom": 11, "magnetic_order": "none"}, "notes_on_the_results": {"notes": ["Aligned by the mean electrostatic potential, HSE06's valence-band top lies 0.49 eV below r²SCAN+rVV10's, and its conduction-band bottom 0.18 eV above r²SCAN+rVV10's, whose gap is 0.92 eV with the supercell's settings. These values leave out spin–orbit coupling, which narrows the ground state's gap by 0.04 eV. Unless it is said below, a deep level stays put while those edges move, so its depth changes by that edge's shift.", "The level (+1/−1) takes more than one electron at once, but there the charge 0 lies 0.09 eV higher, so near that a negative U isn't shown.", "At a charge of +1, it has 1 Se at 1.51 Å. At a charge of −1, it has 1 Al at 1.78 Å and 1 Sn at 1.88 Å.", "At a charge of −1 the defect can capture a hole from the valence-band top, which frees 1.10 eV. Its luminescence isn't settled, since with the atoms held the charge of 0 didn't stay on the defect, so these numbers are only for information. The atoms then rearrange, by 11.5 amu^½ Å in mass-weighted distance, and give 0.57 eV to phonons, so the emission peaks at 0.53 eV. Of that relaxation, 0.03 eV is the correction for the cell's size, mostly for the ions' polarisation beyond it. The motion and its forces are only those within the cell. An atom moves by 1.5 Å or more, so that distance is too long if a like site lies nearer. By the forces that set off that motion, the phonons' mean energy is 22 meV, and so the Huang–Rhys factor is 26. That makes the band 0.26 eV wide at half its height in the cold, and 0.42 eV at 300 K. The two states' parabolas cross 0.12 eV up, which is the classical barrier to capture without light. Any error in HSE06's gap passes into these energies. This capture is at the level (0/−1), 1.10 eV above the valence-band top and 0.49 eV below the conduction-band bottom. That isn't among the levels above, since the state at a charge of 0 misses being stable by 0.09 eV where it comes nearest. In that state, with one unpaired electron and 68% of the atoms' spin on two Sn and three Se, it has 1 Se at 1.51 Å."]}, "run_times": {"this_property": ["Our DFT code, r²SCAN single point, 2 runs (7 atoms): 9 s (4×4×4 k-mesh) and 14 s (245 k-points) on 4 vCPUs (AMD EPYC).", "Our DFT code, r²SCAN single point with band energies, 2 runs (7 atoms, 128 k-points): 9 s (bands at 3 k-points) and 23 s (bands at 126 k-points) on 4 vCPUs (AMD EPYC).", "Our DFT code, HSE06 single point with band energies (7 atoms, 5×5×5 k-mesh, bands at 2 k-points): 74 s on 16 vCPUs (Intel Xeon).", "Our DFT code, r²SCAN single point with band energies (7 atoms, 128 k-points, bands at 4 k-points): 13 s on 4 vCPUs (Intel Xeon).", "Our DFT code, r²SCAN DFPT Γ-point phonons, permittivity and Born charges with their ground state (7 atoms, 128 k-points, 432-point k-mesh for the density and further k-points of its own for the field's response): 2.2 min on 16 vCPUs (Intel Xeon).", "pydefect, finite-size charge corrections, 13 runs: 2 to 3 s each on 4 vCPUs (AMD EPYC), summing to 29 s.", "Its runs, timed or not, include those on the perfect crystal, and any on an element, but not those behind its hull of competing phases."]}}